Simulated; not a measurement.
{"material": "amorphous SiO₂/largely crystalline HfO₂ with an oxide layer of 75% Tb and 25% Pr", "family": "dipole layers between amorphous silica and largely crystalline hafnia", "design": {"dopant": "Pr", "codopant": "Tb", "share": 75}, "added_cations_1e14_per_cm2": {"Pr": 1.81, "Tb": 5.44}, "method": "Learned potentials made this structure. NEP89 quenched the two films, and PET-MAD relaxed them, and then, with every mass set to 25 u, melted the middle of the stack at 5000 K, held it at 3200 K for 4.5 ps, cooled it to 1400 K in 9 ps and then to 100 K, and relaxed it. r²SCAN in our DFT code at 500 eV (PAW, Γ point, dipole correction) then relaxed it for up to 12 steps, towards 0.12 eV/Å. Atoms tagged 0 stayed where the potentials put them, and those tagged 2 moved as one body. The undoped stacks' and crystalline oxides' values were calculated beforehand in our DFT code, with the same PAW files. A threshold shift is the vacuum step of a blank, which is the same stack with a layer of HfO₂, less this stack's. The learned potential is poor for open 4f shells, so it melted La in place of Pr, and only the DFT relaxation tells the two apart. There Pr is trivalent, with its 4f electrons held in the core, so their levels are left out of the gap. The learned potential is poor for open 4f shells, so it melted Y in place of Tb, and only the DFT relaxation tells the two apart. There Tb is trivalent, with its 4f electrons held in the core, so their levels are left out of the gap.", "check_against_measurements": "This method missed its check: for six elements, differences between mean shifts were 0.32 V off, where 0.25 was allowed and predicting no change gives 0.44. That supports a large change's direction, and not its size. The other quantities are unchecked. No measured shift was compared for Pr. No measured shift was compared for Tb.", "limits": "There is no silicon channel, gate metal or fixed charge, and the layer was put at the interface by hand. The potentials have no explicit long-range electrostatics. PET-MAD's energies favour large dipoles more than r²SCAN's do, so it probably exaggerates differences between layers. The slab's free faces can set its gap. The melt's height is fixed by an assumed volume for each oxide, which the added thickness mostly repeats.", "note": "This is one small glass. Its step scatters from glass to glass by 0.6 to 1.2 V, depending on the layer, so only the mean of many is a prediction. A state's shares are as our DFT code divides it among the atoms, and another division would give other shares.", "caution": "Some of these results are doubtful; see the notes after them.", "zero_of_the_shifts": "The blank only adds HfO₂ to HfO₂, which should shift nothing, yet its vacuum step lies 0.26 ± 0.05 V from that of the stack with no layer, for an unknown cause. So the zero of these shifts is unsure by about that much, and those from the blank were mostly more negative than the measured ones.", "threshold_shift_of_all_cells_V": {"mean": -0.464, "standard_error": 0.074, "cells": 128, "mean_from_the_stack_with_no_layer": -0.199}, "r2SCAN": {"vacuum_step_hafnia_less_silica_eV": -1.272, "slab_gap_eV": 4.136, "highest_filled_state_shares": {"Si": 0.0, "O": 0.94, "Hf": 0.03, "Tb": 0.03, "Pr": 0.0}, "lowest_empty_state_shares": {"Si": 0.0, "O": 0.39, "Hf": 0.61, "Tb": 0.0, "Pr": 0.0}, "threshold_shift_V": -0.208, "largest_force_left_eV_per_angstrom": 0.073, "dopants": {"Pr": {"effective_coordination_number": 5.56, "oxygen_bond_angstrom": 2.417, "share_of_its_oxygens_on_Si": 0.85, "share_of_its_oxygens_on_Hf": 0.31}, "Tb": {"effective_coordination_number": 5.11, "oxygen_bond_angstrom": 2.267, "share_of_its_oxygens_on_Si": 0.64, "share_of_its_oxygens_on_Hf": 0.43}}, "Si_O_Si_bridges": 37, "oxygens_on_one_Si": 22, "O_O_bonds": 0}, "structure_from_the_learned_potentials": {"cell_angstrom": [10.5, 10.5, 29.0], "elements": "Si O Si O O O O O O Si O O Si O O O Si O O O Si O O O Si O O O O O Si O Si Si Si Si Si Si O O O O O Si Si O O O Si O O Si O Si Si O O Si O Si O O O O Si O O O O O Si O O Hf O O O O O O O O Hf Hf O Hf O O Hf O O O O O O O O O Hf Hf Hf Hf Hf Hf Hf O Hf O O O O O Hf Hf Hf Hf O O O Hf O O O Hf O O O Hf O O O O O Hf Hf O O O O Hf O Hf O O Tb Tb O Pr O Pr Tb O Tb Tb Tb O O O O O O O O O", "tags": "00101001100001000111111100000101000011100011011011010110011001000110111021122122111211212121211222121211122111121121221122221122221212211212122111111111111111111111", "positions_angstrom": [[4.132, 8.754, 5.859], [2.688, 8.373, 5.157], [0.227, 1.235, 12.516], [7.721, 10.191, 6.22], [0.265, 7.776, 11.642], [3.812, 10.216, 6.467], [1.936, 1.716, 5.977], [7.013, 2.666, 10.591], [4.376, 9.693, 11.438], [5.612, 3.394, 6.571], [0.353, 2.418, 8.067], [10.269, 0.332, 6.573], [8.254, 7.881, 8.394], [9.124, 1.291, 11.895], [8.756, 3.938, 7.829], [3.432, 5.638, 8.277], [9.342, 2.672, 8.661], [4.432, 3.19, 10.438], [1.275, 5.59, 12.805], [9.505, 3.112, 10.181], [4.06, 8.121, 11.082], [7.636, 6.337, 12.109], [1.361, 1.106, 11.392], [1.634, 6.229, 10.079], [0.407, 1.832, 6.529], [3.043, 1.366, 8.247], [9.001, 9.326, 8.377], [4.945, 4.82, 6.148], [0.233, 7.231, 5.479], [9.472, 8.567, 14.89], [9.237, 6.753, 5.917], [3.439, 8.051, 9.601], [8.638, 3.799, 6.203], [2.546, 6.866, 8.902], [3.883, 5.871, 6.722], [1.753, 7.31, 6.004], [0.43, 9.367, 14.71], [8.462, 2.704, 11.35], [5.008, 9.682, 14.098], [9.83, 2.774, 5.702], [2.514, 5.866, 5.827], [5.71, 3.415, 8.175], [3.478, 4.168, 14.944], [5.66, 6.738, 16.294], [7.04, 8.724, 6.001], [6.274, 4.55, 13.588], [0.066, 10.242, 13.311], [8.46, 1.379, 8.183], [7.708, 5.087, 13.226], [0.387, 2.434, 13.525], [4.424, 7.41, 6.747], [1.438, 6.694, 11.64], [5.634, 8.903, 5.197], [6.759, 6.48, 10.742], [2.877, 3.249, 16.151], [9.16, 6.843, 7.54], [8.917, 5.226, 5.489], [5.83, 3.568, 9.8], [6.363, 5.123, 10.03], [3.354, 1.25, 6.678], [6.888, 8.104, 7.523], [2.971, 7.371, 12.062], [7.098, 3.296, 5.906], [4.581, 2.198, 6.167], [8.854, 0.055, 7.333], [5.302, 7.049, 17.918], [0.876, 10.417, 15.861], [1.863, 7.658, 7.624], [8.551, 3.843, 12.513], [7.837, 7.44, 9.903], [5.353, 10.352, 12.677], [8.114, 7.74, 5.254], [9.028, 1.605, 23.788], [0.224, 1.502, 17.078], [10.366, 5.35, 19.437], [6.218, 1.603, 23.839], [9.028, 5.108, 23.786], [7.853, 6.717, 18.077], [1.288, 3.354, 22.027], [3.784, 8.604, 23.79], [2.838, 9.841, 18.037], [7.774, 8.589, 20.163], [9.13, 6.888, 19.668], [10.323, 10.352, 23.415], [10.287, 7.473, 17.614], [1.008, 5.119, 17.692], [3.779, 1.61, 23.785], [5.407, 3.128, 18.508], [7.656, 1.605, 22.316], [7.989, 9.99, 18.001], [3.82, 6.853, 21.83], [2.265, 6.841, 18.241], [9.034, 8.606, 23.789], [8.747, 5.684, 14.322], [5.047, 5.23, 19.823], [3.776, 5.108, 23.79], [6.218, 5.103, 23.84], [3.813, 3.361, 21.83], [8.931, 6.777, 16.253], [5.073, 6.854, 23.415], [6.348, 8.845, 18.532], [2.407, 5.105, 22.314], [9.243, 3.524, 19.67], [3.766, 3.512, 19.609], [3.779, 6.818, 19.65], [6.539, 3.355, 22.026], [10.325, 6.854, 23.411], [2.989, 1.657, 20.096], [7.937, 3.556, 18.206], [8.37, 1.602, 20.03], [2.579, 5.081, 20.192], [9.065, 3.353, 21.832], [6.501, 4.939, 18.452], [1.238, 8.641, 18.572], [7.655, 5.105, 22.315], [3.848, 10.31, 19.734], [9.068, 10.353, 21.831], [0.969, 5.105, 23.837], [8.957, 1.543, 16.564], [9.097, 10.209, 19.68], [0.968, 1.603, 23.843], [6.225, 8.606, 23.841], [6.542, 10.353, 22.023], [5.068, 3.355, 23.413], [7.877, 5.161, 20.198], [5.639, 0.276, 19.085], [6.544, 6.856, 22.029], [5.076, 10.353, 23.414], [1.292, 10.355, 22.027], [3.818, 10.351, 21.832], [6.473, 1.456, 15.491], [9.068, 6.856, 21.829], [2.886, 3.957, 17.673], [2.411, 8.606, 22.316], [2.404, 1.605, 22.316], [0.298, 3.032, 18.508], [4.951, 8.497, 19.942], [1.294, 6.856, 22.021], [9.717, 4.999, 16.625], [10.319, 3.353, 23.416], [1.393, 5.713, 15.757], [7.66, 8.605, 22.317], [0.975, 8.603, 23.838], [2.491, 8.591, 20.221], [3.244, 1.428, 10.366], [5.231, 2.788, 14.362], [10.329, 8.513, 20.018], [3.48, 9.886, 15.807], [4.404, 7.242, 15.454], [8.915, 8.776, 12.165], [2.812, 6.373, 14.38], [6.058, 5.168, 16.459], [6.941, 1.624, 17.69], [0.11, 4.329, 14.477], [7.02, 9.872, 15.225], [1.249, 3.028, 16.036], [0.244, 0.07, 18.572], [5.474, 7.354, 11.142], [5.613, 9.566, 16.783], [1.735, 8.429, 14.56], [7.021, 7.526, 15.746], [6.94, 9.93, 12.61], [3.661, 1.85, 15.977], [4.904, 1.394, 12.613]]}, "structure_after_r2SCAN": {"cell_angstrom": [10.5, 10.5, 29.0], "elements": "Si O Si O O O O O O Si O O Si O O O Si O O O Si O O O Si O O O O O Si O Si Si Si Si Si Si O O O O O Si Si O O O Si O O Si O Si Si O O Si O Si O O O O Si O O O O O Si O O Hf O O O O O O O O Hf Hf O Hf O O Hf O O O O O O O O O Hf Hf Hf Hf Hf Hf Hf O Hf O O O O O Hf Hf Hf Hf O O O Hf O O O Hf O O O Hf O O O O O Hf Hf O O O O Hf O Hf O O Tb Tb O Pr O Pr Tb O Tb Tb Tb O O O O O O O O O", "tags": "00101001100001000111111100000101000011100011011011010110011001000110111021122122111211212121211222121211122111121121221122221122221212211212122111111111111111111111", "positions_angstrom": [[4.132, 8.754, 5.859], [2.688, 8.373, 5.157], [0.072, 1.284, 12.402], [7.721, 10.191, 6.22], [0.112, 7.879, 11.452], [3.812, 10.216, 6.467], [1.936, 1.716, 5.977], [6.883, 2.734, 10.567], [4.233, 9.73, 11.36], [5.612, 3.394, 6.571], [0.353, 2.418, 8.067], [10.269, 0.332, 6.573], [8.254, 7.881, 8.394], [8.961, 1.318, 11.815], [8.756, 3.938, 7.829], [3.432, 5.638, 8.277], [9.342, 2.672, 8.661], [4.3, 3.362, 10.394], [1.021, 5.692, 12.702], [9.414, 3.158, 10.176], [3.948, 8.152, 11.066], [7.538, 6.398, 12.055], [1.21, 1.155, 11.288], [1.578, 6.238, 10.029], [0.407, 1.832, 6.529], [3.043, 1.366, 8.247], [9.001, 9.326, 8.377], [4.945, 4.82, 6.148], [0.233, 7.231, 5.479], [9.196, 8.635, 14.652], [9.237, 6.753, 5.917], [3.434, 8.051, 9.558], [8.638, 3.799, 6.203], [2.546, 6.866, 8.902], [3.883, 5.871, 6.722], [1.753, 7.31, 6.004], [0.169, 9.42, 14.596], [8.328, 2.749, 11.309], [4.784, 9.878, 14.0], [9.83, 2.774, 5.702], [2.514, 5.866, 5.827], [5.71, 3.415, 8.175], [3.139, 4.216, 14.796], [5.342, 6.93, 16.155], [7.04, 8.724, 6.001], [6.006, 4.628, 13.38], [-0.095, 10.296, 13.192], [8.46, 1.379, 8.183], [7.474, 5.128, 13.133], [0.232, 2.495, 13.39], [4.424, 7.41, 6.747], [1.259, 6.786, 11.539], [5.634, 8.903, 5.197], [6.652, 6.555, 10.701], [2.537, 3.284, 15.994], [9.16, 6.843, 7.54], [8.917, 5.226, 5.489], [5.725, 3.657, 9.78], [6.287, 5.209, 9.959], [3.354, 1.25, 6.678], [6.888, 8.104, 7.523], [2.8, 7.448, 12.007], [7.098, 3.296, 5.906], [4.581, 2.198, 6.167], [8.854, 0.055, 7.333], [4.96, 7.223, 17.773], [0.546, 10.447, 15.79], [1.863, 7.658, 7.624], [8.379, 3.88, 12.495], [7.755, 7.508, 9.894], [5.177, 10.446, 12.561], [8.114, 7.74, 5.254], [8.586, 1.734, 23.61], [-0.137, 1.588, 16.933], [9.955, 5.475, 19.282], [5.777, 1.732, 23.66], [8.587, 5.237, 23.608], [7.512, 6.753, 17.902], [0.847, 3.483, 21.849], [3.343, 8.733, 23.611], [2.468, 9.956, 17.858], [7.36, 8.707, 19.988], [8.726, 7.008, 19.514], [9.882, 10.481, 23.237], [9.901, 7.667, 17.408], [0.688, 5.199, 17.596], [3.338, 1.739, 23.606], [5.026, 3.256, 18.37], [7.215, 1.734, 22.137], [7.609, 10.111, 17.849], [3.378, 6.982, 21.652], [1.879, 6.977, 18.086], [8.593, 8.735, 23.611], [8.436, 5.71, 14.284], [4.628, 5.375, 19.644], [3.334, 5.237, 23.612], [5.776, 5.232, 23.662], [3.372, 3.49, 21.651], [8.6, 6.839, 16.128], [4.632, 6.983, 23.237], [5.93, 9.025, 18.407], [1.966, 5.234, 22.135], [8.833, 3.651, 19.482], [3.373, 3.634, 19.45], [3.379, 6.966, 19.488], [6.098, 3.484, 21.848], [9.884, 6.983, 23.233], [2.567, 1.789, 19.926], [7.553, 3.697, 18.002], [7.958, 1.73, 19.829], [2.153, 5.193, 19.984], [8.624, 3.482, 21.654], [6.101, 5.063, 18.289], [0.837, 8.786, 18.38], [7.214, 5.234, 22.137], [3.419, 10.449, 19.564], [8.626, 10.482, 21.653], [0.528, 5.234, 23.658], [8.607, 1.567, 16.387], [8.704, 10.334, 19.517], [0.527, 1.732, 23.664], [5.784, 8.735, 23.663], [6.101, 10.482, 21.845], [4.627, 3.484, 23.235], [7.448, 5.278, 20.028], [5.223, 0.422, 18.956], [6.102, 6.985, 21.85], [4.634, 10.482, 23.235], [0.851, 10.484, 21.849], [3.377, 10.48, 21.654], [6.159, 1.642, 15.325], [8.627, 6.985, 21.651], [2.532, 4.005, 17.51], [1.97, 8.735, 22.137], [1.963, 1.734, 22.138], [-0.092, 3.126, 18.366], [4.527, 8.646, 19.804], [0.853, 6.985, 21.843], [9.429, 5.085, 16.535], [9.878, 3.482, 23.237], [1.107, 5.764, 15.664], [7.219, 8.734, 22.138], [0.534, 8.732, 23.66], [2.064, 8.737, 20.046], [3.155, 1.52, 10.373], [4.907, 2.882, 14.152], [9.923, 8.628, 19.835], [3.172, 9.95, 15.644], [4.094, 7.467, 15.324], [8.734, 8.828, 12.146], [2.551, 6.416, 14.297], [5.668, 5.342, 16.292], [6.536, 1.75, 17.544], [-0.162, 4.401, 14.333], [6.802, 10.055, 15.131], [0.915, 3.055, 15.88], [-0.133, 0.216, 18.465], [5.374, 7.403, 11.174], [5.291, 9.761, 16.643], [1.477, 8.488, 14.484], [6.714, 7.69, 15.618], [6.761, 10.057, 12.54], [3.33, 1.892, 15.809], [4.686, 1.473, 12.387]]}, "notes_on_the_results": {"known_limit": "Where our DFT code holds a lanthanide's 4f shell in the core, it uses pslibrary's PAW files with an added f projector. That projector was set by agreement with VASP, so a repeat in VASP isn't wholly independent. "}, "run_times": ["melt and quench of 2 cells with the learned potential PET-MAD, 64 runs (164 atoms): 2,642 to 5,636 s each on 4 vCPUs (AMD EPYC, Intel Xeon).", "r²SCAN relaxation in our DFT code, 128 runs (164 atoms): 145 to 1,518 s each on 16 vCPUs (AMD EPYC, Intel Xeon).", "HSE06 single point in our DFT code, 4 runs (164 atoms): 459 to 726 s each on 16 vCPUs (AMD EPYC)."]}